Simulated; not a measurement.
{"formula": "LaCu2GaAl", "space_group": "I-4m2", "property": "plasma frequency and Fermi velocity", "method": {"name": "r²SCAN", "program": "The DFT code and BoltzTraP2 26.3.1", "known_error": "In our tests on 28 metals, its plasma frequencies missed the measured ones by 13% in the median and were mostly too high, most of all in the magnets Fe and FeSn, at 1.7 and 2.6 times the measured."}, "notes": ["BoltzTraP2 interpolated the bands from 210 irreducible k-points. The sums over the Fermi surface are at 300 K, without spin–orbit coupling. The plasma frequency is Drude's, unscreened. All electrons are taken to have one mean free path λ, which isn't calculated. Correlations that make electrons heavier are left out."], "values": {"plasma_frequency_eV": 5.15, "rms_fermi_velocity_1e5_m_per_s": 5.88, "resistivity_times_mean_free_path_1e-16_ohm_m2": 11.5, "lowest_plasma_frequency_eV": 4.04, "highest_plasma_frequency_eV": 5.62, "resistivity_times_mean_free_path_along_best_axis_1e-16_ohm_m2": 9.71, "resistivity_times_mean_free_path_along_worst_axis_1e-16_ohm_m2": 18.3}, "structure": {"cell": {"a": 4.136, "c": 10.777}, "sites": [["La", "2a", 0, 0, 0], ["Cu", "4e", 0, 0, 0.3822], ["Ga", "2c", 0, 0.5, 0.25], ["Al", "2d", 0, 0.5, 0.75]], "relaxed_in": "r²SCAN", "starting_structure": "a calculated one from the Alexandria database"}, "ground_state": {"method": "r²SCAN", "program": "dft", "energy_above_hull_meV_per_atom": 64, "magnetic_order": "none"}, "notes_on_the_results": {"notes": ["The plasma frequency is 5.62 eV in the ab plane and 4.04 along c, with a root mean square of 5.15. On their own k-mesh, these sums have 0.54 states per eV and atom at the Fermi level.", "The resistivity times λ is 9.71 × 10⁻¹⁶ Ω m² in the ab plane and 18.3 along c, with a harmonic mean of 11.5."]}, "run_times": {"this_property": ["r²SCAN single point with band energies, 3 runs (5 atoms, 512 k-points): from 13 s (bands at 89 k-points) to 27 s (bands at 320 k-points) on 4 vCPUs (AMD EPYC), summing to 59 s.", "BoltzTraP2, band interpolation and Boltzmann transport, 2 runs (5 atoms, 5 bands): 8 s (89 irreducible k-points) and 9 s (210 irreducible k-points) on 4 vCPUs (AMD EPYC).", "Together these used 5.1 vCPU-minutes."]}}